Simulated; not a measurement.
{"formula": "Ti2VO4", "space_group": "Fdd2", "property": "a calculation that gave no result", "of": {"calculation": "a slab", "settings": {"faces": 3, "most_electrons": 3000, "hybrid_electrons": 1200, "states": true, "thickness": 12, "hybrid": true}, "face": "(0 3 1)", "cut": "2 of 3"}, "method": {"name": "a slab, for the crystal as relaxed in r²SCAN+U (U = 1.4 eV on Ti and 1 eV on V)", "program": "dft"}, "notes": ["Those differ slightly, which adds to the error of any difference between the runs, and can by itself fail a check.", "The remaining notes are on the crystal's structure and ground state.", "In our tests on oxides, the gap in r²SCAN with a U missed measured ones by 0.5 eV on average, and was about as often too wide as too narrow.", "r²SCAN+U can choose the wrong magnetic order, or give one to a crystal that really has none."], "caution": "The crystal's structure or ground state is in some doubt; see the notes after the results.", "structure": {"cell": {"a": 9.823, "b": 9.999, "c": 6.056}, "sites": [["Ti", "16b", 0.027, 0.2547, 0], ["V", "8a", 0, 0, 0.2346], ["O", "16b", 0.1025, 0.3315, 0.2665], ["O", "16b", 0.1226, 0.3312, 0.7272]], "relaxed_in": "r²SCAN+U (U = 1.4 eV on Ti and 1 eV on V)", "starting_structure": "a calculated one from the Alexandria database"}, "ground_state": {"method": "r²SCAN+U", "program": "dft", "energy_above_hull_meV_per_atom": 49, "magnetic_order": "ferrimagnetic"}, "notes_on_the_results": {"notes": ["The slab of (0 3 1) gave no values. A run needed more time or memory than it was given.", "The remaining notes are on the crystal's structure and ground state.", "The lowest calculated mixture of competing phases rests on the fitted energy of V, with which that metal's compounds are usually off by 0.1 eV for each of its atoms, and seldom by over 0.3. Alloys and other metal-rich compounds of V are left out in r²SCAN+U, and one of them might lower the mixture."]}, "run_times": {"this_calculation": ["The learned potential PET-OMat, first guess at the structure, which DFT may not use (14 atoms): 12 s on 4 vCPUs (AMD EPYC).", "The learned potential PET-OMat, screening and relaxations of candidate slabs, 5 runs: from 8 s (at most 96 atoms) to 3.8 min (at most 96 atoms, 13 faces) on 16 vCPUs (Intel Xeon), summing to 8.6 min.", "r²SCAN+U relaxation in a fixed cell, 3 runs (spin-polarised): from 58 s (14 atoms, 200 k-points, 5 steps) to 3.8 min (42 atoms, 16 k-points, cell with vacuum, 6 steps) on 16 vCPUs, summing to 7.7 min.", "r²SCAN+U relaxation in a fixed cell (14 atoms, 175 k-points, spin-polarised, 5 steps): 2.7 min on 4 vCPUs (Intel Xeon 6975P-C).", "r²SCAN+U single point, 3 runs (spin-polarised): from 27 s (14 atoms, 175 k-points) to 4.2 min (42 atoms, 25 k-points, cell with vacuum) on 4 vCPUs (Intel Xeon), summing to 6.0 min.", "r²SCAN+U single point (42 atoms, 25 k-points, spin-polarised, cell with vacuum): 5 s on one H100 GPU.", "r²SCAN+U relaxation in a fixed cell, 4 runs (spin-polarised): from 69 s (14 atoms, 216 k-points, 5 steps) to 48 min (112 atoms, 9 k-points, cell with vacuum, 14 steps) on 16 vCPUs (Intel Xeon), summing to 64 min.", "r²SCAN+U relaxation in a fixed cell (168 atoms, 9 k-points, spin-polarised, cell with vacuum, 13 steps): 18 min on 32 vCPUs (AMD EPYC).", "r²SCAN+U single point, 12 runs (spin-polarised): from 27 s (42 atoms, 9 k-points, cell with vacuum) to 56 min (168 atoms, 9 k-points, cell with vacuum) on 16 vCPUs (Intel Xeon), summing to 2.7 h.", "r²SCAN+U single point (14 atoms, 216 k-points, spin-polarised): 62 s on 4 vCPUs (Intel Xeon).", "r²SCAN+U single point (168 atoms, 36 k-points, spin-polarised, cell with vacuum): 53 min on 32 vCPUs (Intel Xeon).", "r²SCAN+U single point with band energies, 3 runs (spin-polarised, cell with vacuum): from 6.9 min (70 atoms, 25 k-points, bands at 38 k-points) to 20 min (168 atoms, 9 k-points, bands at 14 k-points) on 16 vCPUs (Intel Xeon), summing to 34 min.", "r²SCAN+U single point with band energies, 2 runs (14 atoms, bands at 1 k-point, spin-polarised): 16 s (45 k-points) and 26 s (5×5×5 k-mesh) on 4 vCPUs (Intel Xeon).", "HSE06 single point with band energies (14 atoms, 45 k-points, bands at 5 k-points, spin-polarised): 65 s on 16 vCPUs (AMD EPYC).", "HSE06 single point, 2 runs (42 atoms, 9 k-points, spin-polarised, cell with vacuum): 48 to 65 min each on 16 vCPUs (Intel Xeon).", "r²SCAN+U single point, unfinished (168 atoms, 36 k-points, spin-polarised, cell with vacuum): 48 min on 32 vCPUs (Intel Xeon).", "r²SCAN+U single point, with its SCF unconverged (168 atoms, 9 k-points, spin-polarised, cell with vacuum): 1.8 h on 32 vCPUs (Intel Xeon).", "r²SCAN+U single point (168 atoms, 9 k-points, spin-polarised, cell with vacuum): 3.9 h on 32 vCPUs (AMD EPYC).", "Together these used 351 vCPU-hours and 5 s of an H100."]}}